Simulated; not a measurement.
{"formula": "MgV4Rh5", "space_group": "P4/mmm", "property": "relaxed structure and formation energy", "method": {"name": "r²SCAN", "program": "dft", "known_error": "On magnetic metals in our tests, it missed measured formation enthalpies by 0.08 eV per atom and volumes by 2% on average. Its competing phases and elements may have used any of our builds. Put on one zero, their energies agreed within 0.13 meV per atom in nine of ten, but about one magnetic run in fifty ended in another state."}, "notes": ["A learned potential took the relaxation's first steps, and DFT finished it. No distortion of lower symmetry was looked for, except any that an order of spins or orbitals brings, so the crystal may be unstable against one.", "The hull is built from a list of measured and predicted phases of these elements, in the same method. Most of those were relaxed by a learned potential and then loosely by DFT, which in a few left the potential's cell as it was.", "In our tests the cohesive energies of 22 transition metals missed by 0.4 eV per atom on average, and a compound carries its elements' errors in proportion.", "The states at the Fermi level are averaged over about 0.1 eV.", "A label such as V1 counts that element's sites, in the structure's order.", "The formation energy is relative to hcp Mg, bcc V and fcc Rh.", "Our list of phases has no other structure of this formula, so none was compared.", "r²SCAN can give a metal moments that are too large, or that the real one lacks, and can choose the wrong order."], "caution": "Some of these results are doubtful; see the notes after them.", "values": {"formation_energy_eV_per_atom": -0.426, "energy_above_hull_meV_per_atom": 49, "cohesive_energy_eV_per_atom": 5.19, "band_gap_eV": 0.0, "states_at_fermi_level_per_eV_per_atom": 0.77, "unenhanced_sommerfeld_coefficient_mJ_per_K2_per_mol_of_atoms": 1.82, "density_g_per_cm3": 8.88, "volume_Å3_per_atom": 13.88, "magnetic_order": "antiferromagnetic", "kind_of_order_is_decided_in_this_method": false, "net_moment_μB_per_formula_unit": 0.0, "dimensions_of_bonding": 3, "is_polar": false, "nearest_neighbours_Å": {"V–Rh": 2.55, "Mg–Rh": 2.76}, "neighbours": {"Mg": "8 Rh at 2.76 Å and 4 Mg at 2.80 Å [cuboctahedron]", "V1": "8 Rh (4 at 2.55 and 4 at 2.68 Å) and 4 V at 2.80 Å [cuboctahedron]", "V2": "8 Rh (4 at 2.64 and 4 at 2.66 Å) and 4 V at 2.80 Å [cuboctahedron]", "Rh1": "8 V at 2.66 Å and 4 Rh at 2.80 Å [cuboctahedron]", "Rh2": "4 V at 2.55 Å, 4 Mg at 2.76 Å and 4 Rh at 2.80 Å [cuboctahedron]", "Rh3": "8 V (4 at 2.64 and 4 at 2.68 Å) and 4 Rh at 2.80 Å [cuboctahedron]"}, "shortest_distances_of_other_pairs_Å": {"Mg–V": 3.52}, "lowest_mixture_of_other_formulas": [{"formula": "VRh", "space_group": "Cmmm", "share_of_atoms": 0.7, "formation_energy_eV_per_atom": -0.442, "structure_is_from": "the Materials Project"}, {"formula": "Mg2VRh3", "space_group": "Cmmm", "share_of_atoms": 0.3, "formation_energy_eV_per_atom": -0.553, "structure_is_by_analogy": true}], "energy_above_that_mixture_meV_per_atom": 49}, "structure": {"cell": {"a": 2.805, "c": 17.651}, "sites": [["Mg", "1a", 0, 0, 0], ["V", "2g", 0, 0, 0.1993], ["V", "2g", 0, 0, 0.3999], ["Rh", "1d", 0.5, 0.5, 0.5], ["Rh", "2h", 0.5, 0.5, 0.1085], ["Rh", "2h", 0.5, 0.5, 0.3012]], "relaxed_in": "r²SCAN", "before_relaxation": {"source": "a calculated one from the Alexandria database", "space_group": "P4/mmm", "cell": {"a": 2.797, "c": 17.995}, "sites": [["Mg", "1a", 0, 0, 0], ["V", "2g", 0, 0, 0.2003], ["V", "2g", 0, 0, 0.4003], ["Rh", "1d", 0.5, 0.5, 0.5], ["Rh", "2h", 0.5, 0.5, 0.1089], ["Rh", "2h", 0.5, 0.5, 0.3008]]}}, "notes_on_the_results": {"notes": ["The magnetic order is undecided, since the lowest states are too close to rank with confidence."]}, "run_times": {"relaxation_and_ground_state": ["The learned potential PET-OMat, first guess at the structure, which DFT may not use (10 atoms): 8 s on 4 vCPUs (AMD EPYC).", "r²SCAN single point, 9 runs (10 atoms): from 9 s (64 k-points, spin-polarised) to 30 s (392 k-points, spin-polarised, light settings) on 4 vCPUs (AMD EPYC), summing to 3.4 min.", "r²SCAN single point, 18 runs (spin-polarised): from 12 s to 32 s (both of those: 20 atoms, 200 k-points, light settings) on 16 vCPUs (AMD EPYC), summing to 6.2 min.", "r²SCAN relaxation, 3 runs (10 atoms, spin-polarised): from 18 s (507 k-points, 5 steps) to 29 s (676 k-points, 4 steps) on 16 vCPUs (AMD EPYC), summing to 65 s.", "r²SCAN single point, 6 runs (20 atoms, spin-polarised, light settings): from 38 s (196 k-points) to 3.6 min (200 k-points) on 16 vCPUs (AMD EPYC), summing to 8.2 min.", "r²SCAN single point with band energies (10 atoms, 676 k-points, bands at 198 k-points, spin-polarised): 36 s on 16 vCPUs (AMD EPYC).", "Together these used 4.5 vCPU-hours."]}}